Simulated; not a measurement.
{"formula": "Na2NbPN4", "space_group": "I-4", "property": "refractive index and optical absorption", "method": {"name": "r²SCAN by independent particles, moved to HSE06's gap, without excitons, local fields, phonons or spin–orbit coupling", "program": "dft", "known_error": "In our tests on 54 crystals with direct gaps over 1.2 eV, it missed the refractive index measured below the gap by 3% on average, while Abbe numbers were about a quarter too high, and absorption near the edge was often only half the measured."}, "notes": ["The onsets share the error of HSE06's gap. In our tests on 150 semiconductors to which it gave 1 to 4 eV, HSE06 missed the measured gap by 0.3 eV on average, and was up to about 1 eV too narrow in ionic ones.", "Coordinates of k are in the reciprocal axes of the conventional cell.", "The remaining notes are on the crystal's structure and ground state.", "The gap in r²SCAN is typically 20 to 30% too narrow, by our tests."], "structure": {"cell": {"a": 5.195, "c": 8.006}, "sites": [["Na", "2a", 0, 0, 0], ["Na", "2c", 0, 0.5, 0.25], ["Nb", "2b", 0, 0, 0.5], ["P", "2d", 0, 0.5, 0.75], ["N", "8g", 0.136, 0.2767, 0.6343]], "relaxed_in": "r²SCAN", "starting_structure": "a calculated one from the Alexandria database"}, "values": {"refractive_index_at_long_wavelengths": 2.19, "electronic_permittivity": 4.78, "refractive_index_at_589_nm": 2.27, "refractive_index_at_589_nm_by_polarisation": {"across c": 2.27, "along c": 2.28}, "birefringence_at_long_wavelengths": 0.015, "birefringence_at_589_nm": 0.014, "abbe_number": 18, "onset_of_direct_absorption_at_1_per_μm_eV": 4.01, "onset_above_band_gap_eV": 0.41, "onset_of_direct_absorption_at_10_per_μm_eV": 4.11, "direct_absorption_at_589_nm_per_μm": 0, "efficiency_of_an_ideal_solar_cell_0.5_μm_thick_by_direct_absorption_percent": 0.0}, "ground_state": {"method": "r²SCAN", "program": "dft", "energy_above_hull_meV_per_atom": 37, "magnetic_order": "none"}, "notes_on_the_results": {"notes": ["Every transition is moved up by 0.84 eV, which makes the least direct gap 4.00 eV, as in HSE06. The band gap in HSE06 is 3.59 eV, and without phonons nothing is absorbed between the two.", "The transition across r²SCAN's least direct gap, at a point near k = (0.15, 0.07, 1), is weak: its Kane energy 2|p|²/m is 0.08 eV, as a mean over polarisations (0.12 across c and 0.01 along c). The first transition at that point whose mean Kane energy is 1 eV or more lies 1.33 eV higher.", "The polarisations' onsets lie close together: their spread, from where one reaches 1 per μm to where all do, is 0.02 eV.", "Up to 11 eV, the mean ε₂, smoothed by 0.1 eV, has peaks of 7.6 at 6.0 eV, 4.1 at 8.1 eV and 4.2 at 9.1 eV."]}, "run_times": {"this_property": ["HSE06 single point with band energies (8 atoms, 5×5×5 k-mesh, bands at 6 k-points): 12 s on 16 vCPUs (Intel Xeon).", "r²SCAN single point with independent-particle optics (8 atoms, 144 k-points, 36-point k-mesh for the optics, 58 bands, k·p interpolation between the k-points): 18 s on 4 vCPUs (Intel Xeon).", "r²SCAN single point with independent-particle optics (8 atoms, 144 k-points, 1 k-point for the optics, 19 empty bands): 8 s on 4 vCPUs (Intel Xeon).", "Together these used 4.9 vCPU-minutes."]}}